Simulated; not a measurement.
{"formula": "Ni9Rh2Cu", "space_group": "P4/mmm", "property": "relaxed structure and formation energy", "method": {"name": "r²SCAN", "program": "dft", "known_error": "On magnetic metals in our tests, it missed measured formation enthalpies by 0.08 eV per atom and volumes by 2% on average. Its competing phases and elements may have used any of our builds. Put on one zero, their energies agreed within 0.13 meV per atom in nine of ten, but about one magnetic run in fifty ended in another state."}, "notes": ["A learned potential took the relaxation's first steps, and DFT finished it. No distortion of lower symmetry was looked for, except any that an order of spins or orbitals brings, so the crystal may be unstable against one.", "The hull is built from a list of measured and predicted phases of these elements, in the same method. Most of those were relaxed by a learned potential and then loosely by DFT, which in a few left the potential's cell as it was.", "In our tests the cohesive energies of 22 transition metals missed by 0.4 eV per atom on average, and a compound carries its elements' errors in proportion.", "The states at the Fermi level are averaged over about 0.1 eV.", "A label such as Ni1 counts that element's sites, in the structure's order.", "The formation energy is relative to ferromagnetic fcc Ni, fcc Rh and fcc Cu.", "Our list of phases has no other structure of this formula, so none was compared.", "The calculation leaves out spin–orbit coupling, which is strong on Rh, and can change or remove the moments, and with them the order and any gap.", "r²SCAN can give a metal moments that are too large, or that the real one lacks, and can choose the wrong order."], "structure": {"cell": {"a": 3.565, "c": 10.635}, "sites": [["Ni", "1a", 0, 0, 0], ["Ni", "2e", 0, 0.5, 0.5], ["Ni", "2g", 0, 0, 0.3326], ["Ni", "4i", 0, 0.5, 0.1617], ["Rh", "2h", 0.5, 0.5, 0.3279], ["Cu", "1c", 0.5, 0.5, 0]], "relaxed_in": "r²SCAN", "before_relaxation": {"source": "a calculated one from the Alexandria database", "space_group": "P4/mmm", "cell": {"a": 3.602, "c": 10.765}, "sites": [["Ni", "1a", 0, 0, 0], ["Ni", "2e", 0, 0.5, 0.5], ["Ni", "2g", 0, 0, 0.3318], ["Ni", "4i", 0, 0.5, 0.162], ["Rh", "2h", 0.5, 0.5, 0.3287], ["Cu", "1c", 0.5, 0.5, 0]]}}, "values": {"formation_energy_eV_per_atom": 0.019, "energy_above_hull_meV_per_atom": 21, "cohesive_energy_eV_per_atom": 4.7, "band_gap_eV": 0.0, "states_at_fermi_level_per_eV_per_atom": 0.94, "unenhanced_sommerfeld_coefficient_mJ_per_K2_per_mol_of_atoms": 2.21, "density_g_per_cm3": 9.8, "volume_Å3_per_atom": 11.27, "magnetic_order": "ferromagnetic", "kind_of_order_is_decided_in_this_method": true, "net_moment_μB_per_formula_unit": 8.8, "dimensions_of_bonding": 3, "is_polar": false, "nearest_neighbours_Å": {"Ni–Cu": 2.48, "Ni–Ni": 2.48, "Ni–Rh": 2.51}, "neighbours": {"Ni1": "8 Ni at 2.48 Å and 4 Cu at 2.52 Å [cuboctahedron]", "Ni2": "8 Ni at 2.52 Å and 4 Rh at 2.56 Å [cuboctahedron]", "Ni3": "8 Ni (4 at 2.52 and 4 at 2.55 Å) and 4 Rh at 2.52 Å [cuboctahedron]", "Ni4": "8 Ni (2 at 2.48, 4 at 2.52 and 2 at 2.55 Å), 2 Cu at 2.48 Å and 2 Rh at 2.51 Å [cuboctahedron]", "Rh": "12 Ni (4 at 2.51, 4 at 2.52 and 4 at 2.56 Å) [cuboctahedron]", "Cu": "12 Ni (8 at 2.48 and 4 at 2.52 Å) [cuboctahedron]"}, "shortest_distances_of_other_pairs_Å": {"Rh–Cu": 3.49, "Rh–Rh": 3.57, "Cu–Cu": 3.57}, "lowest_mixture_of_other_formulas": [{"formula": "Ni4Rh", "space_group": "I4/m", "share_of_atoms": 0.833, "formation_energy_eV_per_atom": -0.002, "structure_is_from": "Alexandria"}, {"formula": "Cu", "share_of_atoms": 0.083}, {"formula": "Ni", "share_of_atoms": 0.083}], "energy_above_that_mixture_meV_per_atom": 21}, "run_times": {"relaxation_and_ground_state": ["The learned potential PET-OMat, first guess at the structure, which DFT may not use (12 atoms): 8 s on 4 vCPUs (Intel Xeon).", "r²SCAN single point, 20 runs (12 atoms): from 18 s (400 k-points, spin-polarised, light settings) to 46 s (324 k-points, spin-polarised, light settings) on 4 vCPUs, summing to 12 min.", "r²SCAN single point, 16 runs (spin-polarised): from 10 s (12 atoms, 784 k-points) to 2.9 min (24 atoms, 200 k-points, light settings) on 16 vCPUs, summing to 21 min.", "r²SCAN relaxation, 4 runs (spin-polarised): from 23 s to 41 s (both of those: 12 atoms, 288 k-points, 4 steps) on 16 vCPUs, summing to 2.1 min.", "r²SCAN single point, 4 runs (24 atoms, 192 k-points, spin-polarised, light settings): 75 s to 3.8 min each on 16 vCPUs, summing to 11 min.", "r²SCAN single point with band energies (12 atoms, 784 k-points, bands at 164 k-points, spin-polarised): 24 s on 16 vCPUs (AMD EPYC).", "Together these used 10 vCPU-hours."]}}